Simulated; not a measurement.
{"formula": "In7AlP8", "space_group": "F-43m", "property": "point defect", "of": {"defect": "Fe on In's site", "site": ["In", "4a", 0, 0, 0]}, "method": {"name": "HSE06 supercell at one k-point, with the atoms held where r²SCAN+rVV10 left them after a search in PBEsol, and corrected for its size", "program": "VASP 6.6.1, with our DFT code for the band gap and the permittivities, and pydefect 0.10.1 for the correction", "known_error": "Twelve levels of V to Ni in five semiconductors, none an oxide or halide, lay 0.2 eV too near the valence band on average and up to 0.75."}, "notes": ["Where Fe has a partly filled d or f shell, its levels are less sure, since its structures and spins are r²SCAN's, and a hybrid too can misplace such a shell.", "Only the nearest neighbours are listed, so longer bonds may be left out.", "The remaining notes are on the crystal's structure and ground state.", "The gap in r²SCAN+rVV10 is typically 20 to 30% too narrow, by our tests."], "values": {"host_band_gap_eV": 1.7, "stable_charges": [0, -1], "transition_levels": [{"charges": "0/-1", "above_valence_band_eV": 0.79, "below_conduction_band_eV": 0.91}]}, "structure": {"cell": {"a": 11.663}, "sites": [["In", "4a", 0, 0, 0], ["In", "24g", 0.0006, 0.25, 0.25], ["Al", "4b", 0.5, 0.5, 0.5], ["P", "16e", 0.3806, 0.3806, 0.3806], ["P", "16e", 0.875, 0.875, 0.875]], "relaxed_in": "r²SCAN+rVV10", "starting_structure": "an ordered model of a disordered alloy, made by putting other elements into a structure from the Materials Project or the Crystallography Open Database and relaxing it with the learned potential PET-OMat"}, "ground_state": {"method": "r²SCAN+rVV10", "program": "our DFT code", "energy_above_hull_meV_per_atom": 9, "magnetic_order": "none"}, "notes_on_the_results": {"notes": ["Charges from +3 to −3 were calculated, in a supercell of 64 atoms whose images lie 11.7 Å apart. There, at one mean-value k-point, away from Γ, VASP relaxed 33 defect structures with PBEsol, and then, with r²SCAN+rVV10, the best at each charge that the defect held. A relaxation stops, often at its first step in the second functional, once it is predicted to gain under 4 meV more in the first or 8 meV in the second, and that gain is counted. One that runs out of steps may have up to 50 meV left. The size correction (after Kumagai and Oba) uses a static permittivity of 12.0. Of two sites it is on the one that is lowest at a charge of −1, by 0.14 eV in PBEsol. Its other charges were started only there, and on another site its levels may differ.", "VASP then ran HSE06 on five of the defect's structures and on the perfect cell, with the atoms held. Those are the states that were stable in r²SCAN or might become so, and the hybrid hasn't tested any other charge. The valence-band top is the perfect cell's highest level, moved by r²SCAN's step from its k-point to the true top, and the gap of 1.7 eV is HSE06's by our DFT code.", "As the Fermi level rises through the gap, the defect's charge goes from 0 to −1. (0/−1) lies 0.79 eV above the valence-band top and 0.91 eV below the conduction-band bottom. No positive state was found to be stable in the gap (though the crossing (+2/0) lies only 0.17 eV inside the valence band).", "Counting from the valence-band top, the study from r²SCAN+rVV10's energies, in the same gap, has (0/−1) at 1.07 eV.", "At a charge of −1, with four unpaired electrons and 95% of the atoms' spin on one Fe, it has 4 P at 2.34 Å, where In had 4 P at 2.52 Å. At a charge of 0, with five unpaired electrons and 87% of the atoms' spin on one Fe, it has 4 P at 2.34 Å, where In had 4 P at 2.52 Å.", "In HSE06 some of the charge is in a band at a charge of +1, so that state is left out."]}, "run_times": {"this_property": ["Our DFT code, r²SCAN single point, 2 runs (16 atoms): 6 s (3×3×3 k-mesh) and 10 s (5×5×5 k-mesh) on 4 vCPUs (AMD EPYC).", "Our DFT code, r²SCAN single point with band energies, 3 runs (16 atoms): from 11 s (3×3×3 k-mesh, bands at 2 k-points) to 17 s (4×4×4 k-mesh, bands at 4 k-points) on 4 vCPUs (AMD EPYC), summing to 42 s.", "Our DFT code, HSE06 single point (16 atoms, 4×4×4 k-mesh): 47 s on 16 vCPUs (AMD EPYC).", "Our DFT code, r²SCAN DFPT Γ-point phonons, permittivity and Born charges with their ground state (16 atoms, 4×4×4 k-mesh, 4×4×4 k-mesh for the density and further k-points of its own for the field's response): 74 s on 16 vCPUs (AMD EPYC).", "pydefect, finite-size charge corrections, 42 runs: 2 to 3 s each on 4 vCPUs, summing to 89 s.", "Its runs, timed or not, include those on the perfect crystal, and the semilocal search for the defect's structures."]}}